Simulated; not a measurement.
{"formula": "SrNi2Zn", "space_group": "R3m", "property": "electric field gradients and quadrupole couplings", "method": {"name": "r²SCAN", "program": "our DFT code", "known_error": "In our tests on 74 crystals, 83 quadrupole couplings of various elements lay typically 10% from the measured ones, and within 25% four times in five, though small ones can be far off."}, "notes": ["The gradients are for atoms at rest. Vzz is the tensor's principal value of largest size. A coupling is the size of eQVzz/h, for the isotope's tabulated quadrupole moment Q (Stone, IAEA, INDC(NDS)-0833, 2021). A site's number counts its element's sites in the structure's order."], "caution": "Some of these results are doubtful; see the notes after them.", "values": {"sites": {"Sr": {"Vzz_1e21_V_per_m2": -9.3, "asymmetry": 0.0, "isotope": "87Sr", "quadrupole_coupling_size_MHz": 68.6, "highest_NQR_line_MHz": 11.4}, "Ni1": {"Vzz_1e21_V_per_m2": 0.61, "asymmetry": 0.0, "isotope": "61Ni", "quadrupole_coupling_size_MHz": 2.39, "highest_NQR_line_MHz": 1.19}, "Ni2": {"Vzz_1e21_V_per_m2": -0.39, "asymmetry": 0.0, "isotope": "61Ni", "quadrupole_coupling_size_MHz": 1.52, "highest_NQR_line_MHz": 0.762}, "Zn": {"Vzz_1e21_V_per_m2": 9.32, "asymmetry": 0.0, "Vzz_axis": "along c", "isotope": "67Zn", "quadrupole_coupling_size_MHz": 27.5, "highest_NQR_line_MHz": 8.25}}}, "structure": {"cell": {"a": 4.111, "c": 15.828}, "sites": [["Sr", "3a", 0, 0, 0], ["Ni", "3a", 0, 0, 0.1875], ["Ni", "3a", 0, 0, 0.504], ["Zn", "3a", 0, 0, 0.8124]], "relaxed_in": "r²SCAN", "starting_structure": "a calculated one from the Alexandria database"}, "ground_state": {"method": "r²SCAN", "program": "our DFT code", "energy_above_hull_meV_per_atom": 36, "magnetic_order": "none", "kind_of_order_is_decided_in_this_method": false}, "notes_on_the_results": {"notes": ["The gradient at Ni1 and Ni2 is less sure than the known error says. In our repeats of gradients over 0.3 × 10²¹ V/m² that passed our other checks, our DFT code's and VASP's sizes differed by over a quarter at 17 of 48 sites of Ni and 12 of 44 of Ir, against 4% of all others.", "At Sr, Ni1 and Ni2, a coarser mesh of k-points may change the gradient by up to a quarter, or by 0.04 × 10²¹ V/m² where it is small.", "The remaining notes are on the crystal's structure and ground state.", "The crystal lies 36 meV per atom above another structure of this formula, one from OQMD in space group R-3m.", "The magnetic order is undecided, since the lowest states are too close to rank with confidence."]}, "run_times": {"this_property": ["Our DFT code, r²SCAN single point with electric field gradients (4 atoms, 15,680 k-points): 67 s on 16 vCPUs (Intel Xeon).", "Our DFT code, r²SCAN single point with electric field gradients (4 atoms, 5,292 k-points): 40 s on 4 vCPUs (AMD EPYC).", "Together these used 21 vCPU-minutes."]}}